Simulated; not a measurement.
{"formula": "Pr7C3I10", "space_group": "P-1", "property": "band gap", "method": {"name": "HSE06, without phonons or spin–orbit coupling", "program": "our DFT code", "known_error": "In our tests HSE06 closed several narrow gaps, of up to 0.3 eV, and an optical one of 0.75 eV. A zero can also be false where the real crystal has a lower symmetry."}, "notes": ["The calculation keeps the crystal's symmetry, so it could miss a gap that needs orbitals or charges to order, or atoms to pair.", "The remaining notes are on the crystal's structure and ground state.", "Pr is calculated as trivalent, with its 4f electrons held in the core, so their moment and levels are left out. Its PAW file is pslibrary's, regenerated with an added f projector that was set by agreement with VASP.", "The ground state's values with spin–orbit coupling are our DFT code's without it, plus the changes that VASP finds in r²SCAN, since our DFT code can't add it with our PAW files that hold 4f electrons in the core."], "caution": "Some of these results are doubtful; see the notes after them.", "structure": {"cell": {"a": 9.664, "b": 11.674, "c": 13.862, "alpha": 79.68, "beta": 71.48, "gamma": 66.08}, "sites": [["Pr", "2i", 0.0376, 0.2931, 0.3099], ["Pr", "2i", 0.1192, 0.5747, 0.3625], ["Pr", "2i", 0.2435, 0.4522, 0.0794], ["Pr", "2i", 0.3309, 0.7454, 0.1022], ["Pr", "2i", 0.3661, 0.2218, 0.416], ["Pr", "2i", 0.4504, 0.6155, 0.823], ["Pr", "2i", 0.4527, 0.0774, 0.1647], ["C", "2i", 0.2545, 0.3888, 0.2765], ["C", "2i", 0.3312, 0.2749, 0.2304], ["C", "2i", 0.4618, 0.5571, 0.0228], ["I", "2i", -0.0028, 0.7238, 0.1705], ["I", "2i", 0.0653, 0.1495, 0.5227], ["I", "2i", 0.1051, 0.5782, 0.8776], ["I", "2i", 0.1409, 0.0232, 0.2244], ["I", "2i", 0.22, 0.4521, 0.5708], ["I", "2i", 0.2146, 0.8955, 0.9086], ["I", "2i", 0.3121, 0.7488, 0.6229], ["I", "2i", 0.3513, 0.1966, 0.9564], ["I", "2i", 0.4302, 0.6341, 0.3072], ["I", "2i", 0.4557, 0.0684, 0.6379]], "relaxed_in": "r²SCAN+rVV10", "starting_structure": "a calculated one from the Materials Project"}, "values": {"band_gap_eV": 0.0}, "ground_state": {"method": "r²SCAN+rVV10", "program": "our DFT code", "energy_above_hull_meV_per_atom": 0, "band_gap_eV": 0.0, "band_gap_with_spin_orbit_eV": 0.0, "magnetic_order_without_4f_moments": "none"}, "notes_on_the_results": {"notes": ["The bands touch, cross or nearly do, so any gap is under 0.05 eV.", "The band edges aren't followed once the gap has closed, so how far the bands overlap or have crossed is unknown.", "With spin–orbit coupling a gap may open where bands touch or cross."]}, "run_times": {"this_property": ["Our DFT code, HSE06 single point with band energies (40 atoms, 4 k-points, bands at 11 k-points): 54 min on 32 vCPUs (Intel Xeon)."]}}